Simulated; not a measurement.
{"formula": "Fe6Co", "space_group": "C2/m", "property": "relaxed structure and formation energy", "method": {"name": "r²SCAN", "program": "dft", "known_error": "On magnetic metals in our tests, it missed measured formation enthalpies by 0.08 eV per atom and volumes by 2% on average. Its competing phases and elements may have used one too. Put on one zero, their energies agreed within 0.13 meV per atom in nine of ten, but about one magnetic run in fifty ended in another state."}, "notes": ["A learned potential took the relaxation's first steps, and DFT finished it. No distortion of lower symmetry was looked for, except any that an order of spins or orbitals brings, so the crystal may be unstable against one.", "The hull is built from a list of measured and predicted phases of these elements, in the same method. Most of those were relaxed by a learned potential and then loosely by DFT, which in a few left the potential's cell as it was.", "In our tests the cohesive energies of 22 transition metals missed by 0.4 eV per atom on average, and a compound carries its elements' errors in proportion.", "The states at the Fermi level are averaged over about 0.1 eV.", "A label such as Fe1 counts that element's sites, in the structure's order.", "The formation energy is relative to ferromagnetic bcc Fe and ferromagnetic fcc Co (lower in r²SCAN than its usual form).", "r²SCAN puts the magnetic metals Cr, Fe and Co too low in energy beside many of their compounds, so one that has been made can seem unstable, most of all where that element is among its competing phases. In our tests, the formation energies of CoSb, Co₂P, Zr₂Co, HfCo₂, FeGe, FeSi and Cr₃Si lay about 0.1 to 0.2 eV per atom above measured ones, but those of Pt's alloys with Cr or Fe (CrPt₃, FePt, FePt₃ and Fe₃Pt) lay about as far below.", "r²SCAN can give a metal moments that are too large, or that the real one lacks, and can choose the wrong order."], "structure": {"cell": {"a": 9.049, "b": 2.841, "c": 6.37, "beta": 97.97}, "sites": [["Fe", "4i", 0.1433, 0, 0.4308], ["Fe", "4i", 0.2898, 0, 0.8591], ["Fe", "4i", 0.429, 0, 0.282], ["Co", "2a", 0, 0, 0]], "relaxed_in": "r²SCAN", "before_relaxation": {"source": "a calculated one from the Alexandria database", "space_group": "C2/m", "cell": {"a": 8.993, "b": 2.857, "c": 6.351, "beta": 98.2}, "sites": [["Fe", "4i", 0.1437, 0, 0.4289], ["Fe", "4i", 0.2869, 0, 0.8581], ["Fe", "4i", 0.4295, 0, 0.2847], ["Co", "2a", 0, 0, 0]]}}, "values": {"formation_energy_eV_per_atom": -0.077, "energy_above_hull_meV_per_atom": 1, "cohesive_energy_eV_per_atom": 4.75, "band_gap_eV": 0.0, "states_at_fermi_level_per_eV_per_atom": 0.55, "unenhanced_sommerfeld_coefficient_mJ_per_K2_per_mol_of_atoms": 1.29, "density_g_per_cm3": 8.07, "volume_Å3_per_atom": 11.59, "magnetic_order": "ferromagnetic", "kind_of_order_is_decided_in_this_method": true, "net_moment_μB_per_formula_unit": 17.7, "dimensions_of_bonding": 3, "is_polar": false, "nearest_neighbours_Å": {"Fe–Co": 2.44, "Fe–Fe": 2.46}, "neighbours": {"Fe1": "13 Fe (8 at 2.46 to 2.48 and 5 at 2.84 to 2.87 Å) and 1 Co at 2.87 Å", "Fe2": "3 Co (2 at 2.44 and 1 at 2.89 Å) and 11 Fe (6 at 2.47 to 2.50 and 5 at 2.81 to 2.86 Å)", "Fe3": "2 Co at 2.45 Å and 12 Fe (6 at 2.47 to 2.50 and 6 at 2.81 to 2.89 Å)", "Co": "12 Fe (8 at 2.44 to 2.45 and 4 at 2.87 to 2.89 Å) and 2 Co at 2.84 Å"}, "lowest_mixture_of_other_formulas": [{"formula": "Fe4Co", "space_group": "I4/mmm", "share_of_atoms": 0.714, "formation_energy_eV_per_atom": -0.109, "structure_is_from": "Alexandria"}, {"formula": "Fe", "share_of_atoms": 0.286}], "energy_above_that_mixture_meV_per_atom": 1}, "notes_on_the_results": {"notes": ["Another structure of this formula, one from Alexandria in space group R-3m, lies 7 meV per atom above the crystal."]}, "run_times": {"relaxation_and_ground_state": ["The learned potential PET-OMat, first guess at the structure, which DFT may not use (7 atoms): 7 s on 4 vCPUs (Intel Xeon).", "r²SCAN single point, 13 runs (7 atoms): from 10 s (120 k-points, spin-polarised) to 32 s (432 k-points, spin-polarised, light settings) on 4 vCPUs (AMD EPYC), summing to 4.4 min.", "r²SCAN single point, 25 runs (spin-polarised): from 9 s (14 atoms, 216 k-points, light settings) to 21 s (28 atoms, 108 k-points, light settings) on 16 vCPUs (AMD EPYC), summing to 5.7 min.", "r²SCAN relaxation, 5 runs (spin-polarised): from 16 s (7 atoms, 480 k-points, 6 steps) to 98 s (14 atoms, 240 k-points, 13 steps) on 16 vCPUs (AMD EPYC), summing to 3.9 min.", "r²SCAN single point, with its SCF unconverged, 2 runs (7 atoms, 432 k-points, spin-polarised, light settings): 3.5 to 3.6 min each on 4 vCPUs (AMD EPYC).", "r²SCAN single point, 5 runs (spin-polarised, light settings): from 45 s (7 atoms, 432 k-points) to 2.6 min (14 atoms, 216 k-points) on 16 vCPUs (AMD EPYC), summing to 8.8 min.", "r²SCAN single point with band energies, 2 runs (7 atoms, 1,152 k-points, bands at 399 k-points, spin-polarised): 24 to 31 s each on 16 vCPUs (AMD EPYC).", "Together these used 5.9 vCPU-hours."]}}